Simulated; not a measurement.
{"formula": "KGe2V3O9", "space_group": "P6_3/mmc", "property": "lattice thermal conductivity", "of": {"temperature_K": 600}, "method": {"name": "the phonons' Boltzmann equation with three-phonon, four-phonon and isotope scattering but none by spins, and wave-like tunnelling between branches, on forces from r²SCAN+U", "program": "The DFT code, phono3py 4.13 and FourPhonon 1.3, with our own scripts for the force constants", "known_error": "In our tests near 300 K, some in PBEsol, crystals that were too anharmonic for this method or had imaginary modes came out at 0.3 to 4 times the measured value."}, "notes": ["The crystal is taken as perfectly ordered, and any mixing of its elements on one kind of site, as in a solid solution, would usually lower the conductivity, and greatly if their masses differ widely.", "An element's sites are numbered in the order in which the structure lists them.", "Wavevectors q are in the reciprocal axes of the conventional cell.", "The remaining notes are on the crystal's structure and ground state.", "In our tests on oxides, the gap in r²SCAN with a U missed measured ones by 0.5 eV on average, and was about as often too wide as too narrow.", "r²SCAN+U can choose the wrong magnetic order, or give one to a crystal that really has none."], "caution": "Some of these results are doubtful; see the notes after them.", "values": {"conductivity_W_per_m_K": null}, "structure": {"cell": {"a": 5.883, "c": 13.661}, "sites": [["K", "2c", "1/3", "2/3", 0.25], ["Ge", "4e", 0, 0, 0.1225], ["V", "6g", 0.5, 0, 0], ["O", "2b", 0, 0, 0.25], ["O", "4f", "1/3", "2/3", 0.5683], ["O", "12k", 0.1656, 0.3312, 0.0855]], "relaxed_in": "r²SCAN+U (U = 1 eV on V)", "starting_structure": "a calculated one from the Materials Project"}, "ground_state": {"method": "r²SCAN+U", "program": "dft", "energy_above_hull_meV_per_atom": 0, "magnetic_order": "antiferromagnetic"}, "notes_on_the_results": {"notes": ["The conductivity isn't settled, since the calculation gives its phonons a mean width of 16.8% of their frequencies, counting none as over 100%, which is too wide for the method, whose limit is 8%. That width may be the method's error, since the crystal has stiff bonds, with phonons up to 1018 cm⁻¹, and where such bonds swing, as in a molecular ion, this method can overstate four-phonon scattering. Without four-phonon scattering, whose calculated rates are unsure once they are so high, the mean width would be 6.5%. The fitted force constants give no imaginary phonon.", "The mesh of phonons is too coarse for it. The solution itself came to 1.36 W/(m K), as a mean over directions. That and the figures below may be far off, and count as no values. In our tests, crystals that were too anharmonic mostly came out at 0.4 to 0.9 times their measured conductivities, but CuI at 4 times. The force constants were fitted to the forces in 22 randomly displaced supercells, with Born charges found by perturbation theory with PBEsol+U, on the crystal as relaxed in that, with a U of 2.4 eV on V.", "By direction, the solution came to 1.58 W/(m K) in the plane of a and b, and 0.93 along c. These values by direction aren't settled, since the mesh of phonons is too coarse for them.", "The forces are those of the antiferromagnetic state that was calculated, at 0 K. Its spins or orbitals then have less symmetry than the crystal, so the fit averages the force constants over their domains, and misses the harmonic forces by 2.5%. Heat that the spins carry is left out, and so is their scattering of phonons. That scattering would lower the lattice's part, above all where the spins are disordered. In our test at 300 K, MnF₂, MnO and MnTe, and NiO and Fe₂O₃ with a U, came out at 0.7 to 1.4 times their measured conductivities, but Cr₂O₃ at 3.4 times.", "The heat capacity is 2.78 MJ/(m³ K). In displacements as large as classical thermal motion's, the cubic forces are 23% of the harmonic ones. The strongest bonds set that figure, which says little of a loosely held atom. Over all the modes, most of which carry little heat, the phonons' widths are on average 16.8% of their frequencies, and would be 6.5% without four-phonon scattering. Four-phonon collisions make 28% of the scattering of those that carry the heat.", "Half of the heat is carried by phonons below 73 cm⁻¹, and nine tenths below 427, in a spectrum that reaches 1018 and whose widest gap runs from 791 to 971. Half is carried by free paths of over 3.1 nm, in modes that hold 0.59% of the heat capacity. Half is carried by phonons that are faster than 3.0 km/s, and half by those that live longer than 1.1 ps. These medians follow whichever modes still carry the heat, so more scattering can raise them.", "By frequency, in steps of 100 cm⁻¹ from zero, the shares of the heat are 54, 11, 16, 6, 5 and 5%, with 1% above 600. By branch, counted from the lowest at each wavevector, the first 6 carry 12, 34, 0, 1, 5 and 0%, and the other 84 together 47%.", "These are the 8 modes with the largest shares of the heat on this mesh of 147 wavevectors, each with its number of equivalent wavevectors, its frequency, speed and lifetime, and their joint share: branch 2 at q = (1/7, 0, 0), ×6, 38 cm⁻¹, 3.9 km/s, 16 ps, 25.2%; branch 1 at q = (1/7, 0, 1/3), ×12, 44 cm⁻¹, 3.6 km/s, 2.4 ps, 5.3%; branch 1 at q = (1/7, 0, 0), ×6, 29 cm⁻¹, 3.2 km/s, 3.8 ps, 4.0%; branch 2 at q = (1/7, 0, 1/3), ×12, 48 cm⁻¹, 3.5 km/s, 1.9 ps, 3.9%; branch 1 at q = (0, 0, 1/3), ×2, 23 cm⁻¹, 2.7 km/s, 9.4 ps, 2.4%; branch 2 at q = (0, 0, 1/3), ×2, 23 cm⁻¹, 2.7 km/s, 9.4 ps, 2.4%; branch 2 at q = (1/7, 1/7, 0), ×6, 51 cm⁻¹, 3.4 km/s, 2.6 ps, 2.2%; branch 5 at q = (0, 0, 1/3), ×2, 56 cm⁻¹, 6.7 km/s, 1.1 ps, 1.7%. The modes nearest Γ also stand for the longer waves that the mesh misses, so their shares, and those of the lowest frequencies, depend on the mesh. The four-phonon rates are sampled at random, so the lifetime and share of a mode that is scattered mostly that way can be far off.", "It would be 56% higher without four-phonon scattering, 2% higher with one isotope of each element, and the same by relaxation times. The rise without four-phonon scattering is more than those collisions' share suggests, partly since it rests on modes with little other scattering, which are sampled coarsely. Tunnelling between modes gives 45% of it, or 0.61 W/(m K), which is left out of the shares of the heat above. Our own correction for the longest sound waves, which phono3py's mesh samples poorly, gives 10% of the conductivity. In grains of 100 nm, whose walls scatter every phonon, it is 1.24 W/(m K), or 91% as much. That includes 0.61 W/(m K) of tunnelling, which was calculated again with the walls' scattering added to the modes' widths. Of the heat in those grains, tunnelling aside, half is carried below 127 cm⁻¹ and nine tenths below 457, and the lowest three branches carry 37%. Tunnelling isn't calculated again for the mean values without four-phonon scattering and with one isotope of each element, but is held at 0.61 W/(m K).", "By the fitted force constants, the lowest optical mode at Γ is 54 cm⁻¹, moving the atoms mostly perpendicular to c, with 41% of its kinetic energy on V, 32% on O (24% on O3) and 26% on Ge; and the lowest mode of the waves that double the cell, at M, is 24 cm⁻¹, with 61% of its kinetic energy on O (41% on O1 and 15% on O3), 20% on V and 11% on Ge. Under 40 cm⁻¹ the fit can be off by tens of cm⁻¹, and can hide a weak instability. A mode can be low because its atoms are heavy, so these shares needn't show which atom is held most loosely.", "At 600 K its phonons are strongly damped. Heat then also shifts their frequencies, which is left out, and can change the value by a third or more. The widths and the four-phonon share may be too high, and the conductivity too low, since the crystal has stiff bonds, with phonons up to 1018 cm⁻¹, and where such bonds swing, as in a molecular ion, this method can overstate four-phonon scattering.", "A separate calculation of its harmonic spectrum, by frozen waves, found no imaginary mode at its own wavevectors.", "The remaining notes are on the crystal's structure and ground state.", "In its magnetic order, a distortion shifts atoms by up to 0.05 Å, which is averaged out in the structure that is given."]}, "run_times": {"this_property": ["Drawing of randomly displaced supercells: 4 s on 4 vCPUs (AMD EPYC).", "r²SCAN+U single point, 24 runs (spin-polarised): from 2.5 min (300 atoms, 1 k-point) to 12 min (300 atoms, 2 k-points) on 16 vCPUs, summing to 2.2 h.", "r²SCAN+U single point, 2 runs (300 atoms, 2×2×2 k-mesh, spin-polarised): 14 min each on 32 vCPUs (AMD EPYC).", "PBEsol+U single point, 2 runs (60 atoms, 12 k-points, spin-polarised): 48 to 60 s each on 4 vCPUs.", "PBEsol+U single point (60 atoms, 60 k-points, spin-polarised): 55 s on 16 vCPUs (AMD EPYC).", "PBEsol+U search for the lowest filling of the orbitals (60 atoms, 4 k-points, spin-polarised, light settings): 3.0 min on 16 vCPUs (AMD EPYC).", "PBEsol+U relaxation (60 atoms, 12 k-points, spin-polarised, 6 steps): 46 s on 16 vCPUs (AMD EPYC).", "PBEsol+U single point with band energies, 2 runs (60 atoms, 60 k-points, spin-polarised): 56 s (bands at 16 k-points) and 1.7 min (bands at 39 k-points) on 16 vCPUs (AMD EPYC).", "PBEsol+U DFPT permittivity and Born charges with their ground state (60 atoms, 36 k-points, 96-point k-mesh for the field's response in a reduced basis, spin-polarised): 59 min on 32 vCPUs (Intel Xeon).", "phono3py and FourPhonon, phonon Boltzmann transport with three-phonon scattering and randomly sampled four-phonon processes, after a fit of force constants to given forces (30 atoms, 147 three-phonon q-points): 2.9 min on 16 vCPUs (AMD EPYC).", "Together these used 85 vCPU-hours."]}}